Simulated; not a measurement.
{"formula": "Pb3GaCl7", "space_group": "C2/m", "property": "spin–orbit splittings at the band edges", "method": {"name": "r²SCAN with spin–orbit coupling", "program": "dft", "known_error": "In our tests on 11 semiconductors with no atom heavier than tellurium, r²SCAN's split-off energies were typically 5% under the measured ones (in Carrier and Wei, arXiv:cond-mat/0403409), while its gaps are usually too narrow, and its spin splittings have had only one test against measurement (Sakano et al., arXiv:1205.3005)."}, "notes": ["The bands, and so the gap, were made self-consistent with spin–orbit coupling, with no atom moved.", "The crystal has an inversion, which with time reversal keeps every level twofold, so no band's spins are split.", "The ground state's gap with the coupling is from another run, whose band edges were sought in another way.", "Coordinates of k are in the reciprocal axes of the conventional cell.", "The remaining notes are on the crystal's structure and ground state.", "Without spin–orbit coupling, the gap in r²SCAN+rVV10 of a halide of Tl or Pb is typically about 10% too narrow.", "With spin–orbit coupling a gap in r²SCAN+rVV10 is usually too narrow, so it needn't be nearer the real one than the gap without."], "structure": {"cell": {"a": 9.003, "b": 10.738, "c": 6.929, "beta": 110.13}, "sites": [["Ga", "2a", 0, 0, 0], ["Pb", "2b", 0, 0.5, 0], ["Pb", "4h", 0, 0.2668, 0.5], ["Cl", "2c", 0, 0, 0.5], ["Cl", "4i", 0.3341, 0, 0.2843], ["Cl", "8j", 0.1735, 0.2875, 0.2164]], "relaxed_in": "r²SCAN+rVV10", "starting_structure": "a guess, made by putting other elements into a known structure and scaling its cell"}, "values": {"r²SCAN_gap_without_the_coupling_eV": 3.36, "r²SCAN_gap_with_the_coupling_eV": 2.91, "valence_top_at": "near k = (0.04, 0.79, −0.02)", "conduction_bottom_at": "zone-boundary point k = (1, 0, −0.5)", "valence_spin_splitting_meV": 0, "valence_spin_splitting_coefficient_α_eV_Å": 0, "conduction_spin_splitting_meV": 0, "conduction_spin_splitting_coefficient_α_eV_Å": 0}, "ground_state": {"method": "r²SCAN+rVV10", "program": "dft", "energy_above_hull_meV_per_atom": 121, "magnetic_order": "none"}, "notes_on_the_results": {"notes": ["Without the coupling, neither edge is a threefold level that lies clear of the other bands, so no split-off energy is given."]}, "run_times": {"this_property": ["r²SCAN single point, 2 runs (11 atoms): 7 s (36 k-points) and 16 s (144 k-points) on 4 vCPUs (Intel Xeon).", "r²SCAN single point with band energies (11 atoms, 36 k-points, bands at 73 k-points): 12 s on 16 vCPUs (Intel Xeon).", "r²SCAN single point with band energies, 2 runs (11 atoms, 36 k-points): 10 s (bands at 15 k-points) and 40 s (bands at 46 k-points) on 4 vCPUs (Intel Xeon).", "r²SCAN+SOC single point with band energies (11 atoms, 36 k-points, with a search for the band edges over many further k-points): 19 s on 16 vCPUs (Intel Xeon).", "Together these used 13 vCPU-minutes."]}}